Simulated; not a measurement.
{"film": "amorphous sp²-bonded BN", "gas": "HBr", "bond": "B–N", "reaction": "B–N + HBr → B–Br + H–N", "method": "Plane-wave PAW DFT in VASP 6.6.1, at Γ, in fixed periodic cells with one molecule and no spin. The learned potential PET-MAD, with D3(BJ), proposed paths from each bond's roomiest sides, chose the bonds that DFT repeats, and chose the optimiser's steps. r²SCAN+rVV10 converged every minimum and saddle on its own forces at 400 eV, and relaxed down both sides of each saddle. Vibrations, and the energies that an outcome or a doubt quotes, are also at those settings. The other energies are single points at those structures, at 600 eV and with harder PAW datasets for most non-metals, in r²SCAN+rVV10, r²SCAN, rev-vdW-DF2 and PBE0-D3(BJ), of which the last three may prefer other structures. The top and the products were also tried as a triplet and with opposed spins, in r²SCAN+rVV10.", "cells": "The film is modelled by 5 periodic cells, with no surface, which were chosen from 12 for a low energy and a wide gap. Each was built from chosen groups, with no dangling bond, by Wooten, Winer and Weaire's bond switching on our own rough springs, at a chosen 2.1 g/cm³, so its chemistry is assumed, and a deposited film has more defects. The learned potential PET-MAD-S 1.6 then relaxed each, with or without a brief anneal, and kept whichever of 20 or more local disturbances lowered it, and r²SCAN+rVV10 relaxed it to zero stress. This record uses 3 of them, with their atoms relaxed again in VASP.", "atoms_in_a_cell": {"B": 66, "N": 66}, "check_against_measurements": "These reactions missed our check against the literature, which is thin, and covers only H₂O and H₂ at Si–O, Ge–O, Si–Si and Si–N. With zero-point energies, r²SCAN+rVV10's lowest energies of reaction were 0.5 to 1.6 eV under four measured enthalpies, in silica, a sodium silicate and amorphous silicon, with one sign right. That mean error of 1.1 eV, or 530% of their size, misses both our first mark of 35% and the looser 0.3 eV that replaced it. Looking afterwards, we found each measured value between our lowest and typical ones, so these quickly made cells' most strained bonds are probably weaker than those that such measurements see. Only two of three measured orders were right, as H₂ came out harder to free from silicon than from its nitride. Two barriers met their mark of 25% on average, which says little: H₂'s release from silicon was 36% too high, and SiO₂'s typical barrier for H₂O matched a value that a model only extrapolates from the growth of cracks.", "known_errors": "In 14 such reactions of small molecules, all four functionals put the top too low against CCSD(T), by 0.16 to 0.23 eV on average (12 to 18%). So their agreement doesn't bound the error, and a rate may be 10³ to 10⁴ times too high at 25 °C, though tunnelling would raise the true one. Their energies of reaction were 0.03 to 0.05 eV off (4 to 8%). At 26 bonds in films, none of them a sulphide or selenide, our second DFT code agreed in r²SCAN+rVV10 to about 0.01 eV (1 to 2%). So did a 2×2×2 mesh, but for In₂O₃ and silicon's Si–Si, where it was 0.05 to 0.08 eV higher (3 to 13%). The search can miss the molecule's lowest pose near a bond, which leaves a barrier too low. The rest is by the learned potential. In a cell twice as wide, tops moved by 0.05 eV on average (3%) and products by 0.08 eV (13%), mostly down. The choice of random bonds leaves a typical value unsure by about 0.2 eV (11% of a top, and 27% of an energy of reaction), and a lowest value depends on these cells' few most strained bonds. In eight cases of silicon's compounds with no metal, a search with twice the effort moved no lowest or median top or energy of reaction by over 0.07 eV (7% of their mean size).", "definitions": "The molecule H–Y splits across one of the film's bonds M–X, to give M–Y and X–H. Here M is B, X is N, and Y is the molecule's Br. Energies over the free gas include the strain of making room in a cell of fixed volume, which a surface would spare, and which can outweigh the bonds' own energies in a dense film or for a large molecule. The molecule reacts alone, inside the film. A second molecule, a surface, a charge or a radical can lower the barrier greatly. Other reactions, as where H goes to an atom that isn't bonded to M, weren't searched, and may be easier or end lower. These products too may lie lower once they have moved further apart. The top is the path's highest saddle, and the barrier counts from the lowest minimum found before it, which is usually the intact molecule near the bond or bound to M. Its way through the film to that minimum isn't included, and may be the slower step. The potential also proposed other forms of the molecule and of the products near the path's two ends, and the ways between those and the path weren't followed. The energy of reaction is that of the products' lowest form found. Where the film relaxed lower once the gas was taken away, energies count from that. Rates are for one bond, by harmonic transition-state theory, with no tunnelling or back reaction. Only the molecule, M, X and X's own H vibrate, none more softly than 60 cm⁻¹. A prefactor goes with the barrier as given, and so holds the zero-point term. The rate at 1 bar is the rate once there times the chance that a molecule is there, in equilibrium with an ideal gas, and free energies have each gas at 1 bar. The film needn't last at these temperatures.", "search": "The cells have 594 such bonds. The potential searched 24 at random, and 24 more whose tops or products were their cell's lowest in a quicker look at the rest. At the random ones it found a saddle at 11, products that didn't last at 7 and the molecule splitting at another bond first at 6. Those counts aren't DFT's.", "summary_eV": {"the lowest top over the free gas": {"note": "Of the 6 bonds studied, the molecule splits at another bond first at 3 and falls apart with no barrier once it's put there at 1. The lowest start with no barrier lies about 0.5 eV under the free gas, in r²SCAN+rVV10. By the potential, the molecule splits at another bond first at 6 of 24 random bonds, so it may have easier ways to react."}, "the barrier at the bond with the lowest top": {"note": "Of the 6 bonds studied, the molecule splits at another bond first at 3 and falls apart with no barrier once it's put there at 1. By the potential, the molecule splits at another bond first at 6 of 24 random bonds, so it may have easier ways to react."}, "the lowest energy of reaction": {"r²SCAN+rVV10": -2.03, "r²SCAN": -1.65, "rev-vdW-DF2": -2.0, "PBE0-D3(BJ)": -2.15}, "a typical top over the free gas": {"r²SCAN+rVV10": 2.55, "r²SCAN": 3.0, "rev-vdW-DF2": 2.35, "PBE0-D3(BJ)": 2.51, "note": "It's over 2 bonds. The potential found a path of this reaction's own at only 11 of 24 random bonds. Of the 3 typical bonds studied, the molecule splits at another bond first at 1."}, "a typical barrier": {"r²SCAN+rVV10": 2.32, "r²SCAN": 2.34, "rev-vdW-DF2": 2.1, "PBE0-D3(BJ)": 2.35, "note": "It's over 2 bonds. The potential found a path of this reaction's own at only 11 of 24 random bonds. Of the 3 typical bonds studied, the molecule splits at another bond first at 1."}, "a typical energy of reaction": {"r²SCAN+rVV10": 1.39, "r²SCAN": 1.82, "rev-vdW-DF2": 1.32, "PBE0-D3(BJ)": 1.3, "note": "It's over 3 bonds. The potential found a path of this reaction's own at only 11 of 24 random bonds. M and X stay bonded at 1 of them."}}, "methods_agree_on": {"the sign of the lowest energy of reaction": true, "the sign of a typical energy of reaction": true, "the order of the bonds' tops": true, "the order of their energies of reaction": true}, "bonds": [{"cell": 1, "atoms_M_and_X": [14, 99], "chosen_for": "a low top", "no_result": "r²SCAN+rVV10 gave no result here. The products fell back."}, {"cell": 1, "atoms_M_and_X": [19, 71], "chosen_for": "being typical", "outcome": "By DFT, the molecule splits at another bond first, so only these products are given, as DFT relaxed them from the potential's. M and X stay bonded in the products.", "over_the_free_gas_and_the_bare_film_eV": {"products": {"r²SCAN+rVV10": 0.26, "r²SCAN": 0.66, "rev-vdW-DF2": 0.28, "PBE0-D3(BJ)": 0.18}}, "r²SCAN+rVV10": {"zero-point_energies_to_add_eV": {"products": 0.18}, "bare_film": {"M's_neighbours_Å": "N 1.45, N 1.46, N 1.49", "X's_neighbours_Å": "B 1.46, B 1.48, B 1.51", "angles_at_X_from_M_degrees": [121, 129], "distances_Å": {"M–X": 1.46}, "Bader_charges": {"M": 2.26, "X": -2.27}, "gap_at_Γ_eV": {"r²SCAN+rVV10": 2.6, "PBE0-D3(BJ)": 4.21}}, "products": {"distances_Å": {"M–X": 1.67, "M–Y": 2.02, "Y–H": 3.68, "X–H": 1.03}, "Bader_charges": {"M": 2.15, "X": -1.93, "Y": -0.62, "H": 0.42}, "Y's_neighbours_Å": "B 2.02", "gap_at_Γ_eV": {"r²SCAN+rVV10": 2.51, "PBE0-D3(BJ)": 4.14}}, "atoms_about_M_in_the_products_Å": "B(M) 0.00 0.00 0.00; N -0.08 1.11 -1.00; N -1.10 0.13 1.05; N(X) -0.24 -1.35 -0.97; H(H) -1.22 -1.36 -0.64; Br(Y) 1.73 0.06 1.04; B -0.95 1.48 1.65; B -1.00 2.16 -0.71; B 0.64 1.14 -2.20; B -2.50 -0.13 1.01; B 0.17 -2.78 -0.63; N -1.22 2.52 0.66; B -0.52 -1.49 -2.57; B 1.39 -0.75 -3.03; B 3.15 0.13 -1.54; N -3.02 -1.56 1.05; N 1.53 -3.16 -0.71; B 2.34 -2.25 -1.62; N 0.06 -0.68 -3.60; N -1.06 -3.58 -0.53; B -2.02 -3.06 -1.47; N -1.51 -2.47 -2.75; B -3.94 -2.08 0.01; N -3.41 -2.82 -1.14; N 4.19 -1.40 1.94", "rates": {"25 °C": {"free_energy_of_reaction_eV": 0.9}, "400 °C": {"free_energy_of_reaction_eV": 1.5}, "900 °C": {"free_energy_of_reaction_eV": 2.28}}}}, {"cell": 1, "atoms_M_and_X": [34, 80], "chosen_for": "low products", "outcome": "By the potential, the molecule splits at another bond first, so only these products are given, as DFT relaxed them from the potential's.", "over_the_free_gas_and_the_bare_film_eV": {"products": {"r²SCAN+rVV10": -2.03, "r²SCAN": -1.65, "rev-vdW-DF2": -2.0, "PBE0-D3(BJ)": -2.15}}, "r²SCAN+rVV10": {"zero-point_energies_to_add_eV": {"products": 0.18}, "bare_film": {"M's_neighbours_Å": "N 1.44, N 1.46, N 1.48", "X's_neighbours_Å": "B 1.43, B 1.48, B 1.51", "angles_at_X_from_M_degrees": [102, 143], "distances_Å": {"M–X": 1.48}, "Bader_charges": {"M": 2.28, "X": -2.26}, "gap_at_Γ_eV": {"r²SCAN+rVV10": 2.6, "PBE0-D3(BJ)": 4.21}}, "products": {"distances_Å": {"M–X": 3.38, "M–Y": 1.94, "Y–H": 3.65, "X–H": 1.01}, "Bader_charges": {"M": 2.12, "X": -1.93, "Y": -0.61, "H": 0.41}, "Y's_neighbours_Å": "B 1.94", "other_bonds_changed": {"made": {"B–N": 1}}, "gap_at_Γ_eV": {"r²SCAN+rVV10": 2.66, "PBE0-D3(BJ)": 4.27}}, "atoms_about_M_in_the_products_Å": "B(M) 0.00 0.00 0.00; N -0.50 -0.41 1.27; N 0.90 -0.88 -0.70; Br(Y) -0.50 1.70 -0.81; B 0.72 -2.28 -0.47; B -0.71 -1.83 1.47; B -0.65 0.70 2.27; B 1.91 -0.39 -1.60; H(H) 2.51 0.08 0.49; N -0.40 -2.74 0.33; N 2.35 0.98 -1.56; N(X) 3.13 -0.11 1.27; B 3.20 -1.55 1.32; B 3.55 1.41 -0.87; N 3.62 -2.13 0.08; B 3.90 1.04 1.50; N 3.82 1.97 0.47; N 2.88 -2.22 2.52; N 2.75 0.03 3.91; B 3.22 -1.35 3.64; B 4.89 -1.45 -0.31; B 3.59 1.19 3.77; N 4.75 1.31 2.72", "rates": {"25 °C": {"free_energy_of_reaction_eV": -1.39}, "400 °C": {"free_energy_of_reaction_eV": -0.8}, "900 °C": {"free_energy_of_reaction_eV": -0.03}}}}, {"cell": 2, "atoms_M_and_X": [57, 122], "chosen_for": "being typical", "outcome": "The path has 3 saddles. The barrier counts from another minimum of the molecule's, which lies 0.04 eV under the path's start. With the rest of the film held, the reacting atoms have no unstable vibration at the top, so their softest stands in for it, and any rate is rougher.", "over_the_free_gas_and_the_bare_film_eV": {"before the top": {"r²SCAN+rVV10": -0.02, "r²SCAN": 0.42, "rev-vdW-DF2": 0.01, "PBE0-D3(BJ)": -0.05}, "top": {"r²SCAN+rVV10": 2.28, "r²SCAN": 2.76, "rev-vdW-DF2": 2.07, "PBE0-D3(BJ)": 2.34}, "products": {"r²SCAN+rVV10": 2.23, "r²SCAN": 2.7, "rev-vdW-DF2": 2.02, "PBE0-D3(BJ)": 2.26}}, "barrier_eV": {"r²SCAN+rVV10": 2.31, "r²SCAN": 2.34, "rev-vdW-DF2": 2.06, "PBE0-D3(BJ)": 2.39}, "r²SCAN+rVV10": {"zero-point_energies_to_add_eV": {"before the top": 0.06, "top": 0.13, "products": 0.15}, "each_step's_start,_saddle_and_end_over_the_path's_start,_at_the_search's_settings,_eV": [[0.0, 0.01, -0.01], [-0.01, 1.22, 1.2], [1.2, 2.23, 2.17]], "bare_film": {"M's_neighbours_Å": "N 1.40, N 1.47, N 1.48", "X's_neighbours_Å": "B 1.41, B 1.43, B 1.48", "angles_at_X_from_M_degrees": [105, 108], "distances_Å": {"M–X": 1.48}, "Bader_charges": {"M": 2.27, "X": -2.28}, "gap_at_Γ_eV": {"r²SCAN+rVV10": 2.6, "PBE0-D3(BJ)": 4.25}}, "before the top": {"distances_Å": {"M–X": 1.48, "M–Y": 3.77, "Y–H": 1.45, "X–H": 4.53}, "Bader_charges": {"M": 2.27, "X": -2.28, "Y": -0.19, "H": 0.19}, "Y's_neighbours_Å": "H 1.45", "gap_at_Γ_eV": {"r²SCAN+rVV10": 2.55, "PBE0-D3(BJ)": 4.2}}, "top": {"distances_Å": {"M–X": 2.73, "M–Y": 2.29, "Y–H": 3.74, "X–H": 1.03}, "Bader_charges": {"M": 1.94, "X": -1.96, "Y": -0.49, "H": 0.44}, "gap_at_Γ_eV": {"r²SCAN+rVV10": 2.69, "PBE0-D3(BJ)": 4.33}}, "products": {"distances_Å": {"M–X": 2.82, "M–Y": 2.11, "Y–H": 3.71, "X–H": 1.03}, "Bader_charges": {"M": 1.98, "X": -1.95, "Y": -0.5, "H": 0.43}, "Y's_neighbours_Å": "B 2.11", "gap_at_Γ_eV": {"r²SCAN+rVV10": 2.71, "PBE0-D3(BJ)": 4.35}}, "atoms_about_M_at_the_top_Å": "B(M) 0.00 0.00 0.00; N 0.74 0.92 0.74; N 0.44 -1.43 0.05; N -0.17 -0.19 -2.22; Br(Y) -1.77 1.41 -0.34; B 1.99 0.29 1.17; B 0.92 2.24 0.12; B 0.84 -2.01 1.34; B -2.10 -1.46 0.56; B 0.81 -2.39 -1.02; N(X) -2.00 -1.62 -0.91; B -1.37 -1.16 -2.10; B 1.22 -0.66 -2.42; B 2.52 0.86 -1.00; N 0.13 -1.56 2.51; N 1.79 2.12 -1.07; B -0.69 1.06 -2.85; N -3.10 -0.55 1.16; N -1.83 -2.60 1.45; H(H) -2.89 -2.06 -1.18; B -0.92 3.73 1.17; N -2.22 -1.48 -3.28; B -2.89 -0.21 -3.42; B -4.32 -1.23 0.74; B -3.04 -3.34 1.28; N -4.26 -2.69 0.66; B -2.80 -2.80 -3.31; N -3.89 -3.46 -2.54; B -3.50 -4.78 -2.03", "rates": {"25 °C": {"log10_prefactor_per_s": 11.0, "log10_rate_once_there_per_s": -28.0, "log10_rate_at_1_bar_per_s": -36.2, "its_range_over_the_methods": [-44.2, -32.6], "free_energy_of_reaction_eV": 2.85}, "400 °C": {"log10_prefactor_per_s": 11.7, "log10_rate_once_there_per_s": -5.6, "log10_rate_at_1_bar_per_s": -13.5, "its_range_over_the_methods": [-17.0, -11.9], "free_energy_of_reaction_eV": 3.46}, "900 °C": {"log10_prefactor_per_s": 11.9, "log10_rate_once_there_per_s": 2.0, "log10_rate_at_1_bar_per_s": -5.6, "its_range_over_the_methods": [-7.7, -4.7], "free_energy_of_reaction_eV": 4.24}}}}, {"cell": 3, "atoms_M_and_X": [35, 83], "chosen_for": "being typical", "outcome": "The path has 3 saddles. The barrier counts from another minimum of the molecule's, which lies 0.12 eV under the path's start.", "over_the_free_gas_and_the_bare_film_eV": {"before the top": {"r²SCAN+rVV10": 0.48, "r²SCAN": 0.9, "rev-vdW-DF2": 0.49, "PBE0-D3(BJ)": 0.37}, "top": {"r²SCAN+rVV10": 2.81, "r²SCAN": 3.24, "rev-vdW-DF2": 2.63, "PBE0-D3(BJ)": 2.68}, "products": {"r²SCAN+rVV10": 1.68, "r²SCAN": 2.09, "rev-vdW-DF2": 1.66, "PBE0-D3(BJ)": 1.47}}, "barrier_eV": {"r²SCAN+rVV10": 2.32, "r²SCAN": 2.34, "rev-vdW-DF2": 2.13, "PBE0-D3(BJ)": 2.32}, "r²SCAN+rVV10": {"zero-point_energies_to_add_eV": {"before the top": 0.05, "top": 0.0, "products": 0.17}, "top's_imaginary_wavenumber_with_the_rest_of_the_film_held_per_cm": 307, "each_step's_start,_saddle_and_end_over_the_path's_start,_at_the_search's_settings,_eV": [[0.0, 2.17, 0.76], [0.75, 1.42, 1.34], [1.34, 1.36, 1.1]], "bare_film": {"M's_neighbours_Å": "N 1.44, N 1.45, N 1.49", "X's_neighbours_Å": "B 1.44, B 1.45, B 1.49", "angles_at_X_from_M_degrees": [110, 119], "distances_Å": {"M–X": 1.44}, "Bader_charges": {"M": 2.26, "X": -2.26}, "gap_at_Γ_eV": {"r²SCAN+rVV10": 2.4, "PBE0-D3(BJ)": 4.03}}, "before the top": {"distances_Å": {"M–X": 1.44, "M–Y": 4.18, "Y–H": 1.43, "X–H": 5.58}, "Bader_charges": {"M": 2.25, "X": -2.26, "Y": -0.14, "H": 0.17}, "Y's_neighbours_Å": "H 1.43", "gap_at_Γ_eV": {"r²SCAN+rVV10": 2.45, "PBE0-D3(BJ)": 4.08}}, "top": {"distances_Å": {"M–X": 1.48, "M–Y": 3.09, "Y–H": 1.59, "X–H": 1.5}, "Bader_charges": {"M": 2.26, "X": -2.15, "Y": -0.35, "H": 0.31}, "gap_at_Γ_eV": {"r²SCAN+rVV10": 2.46, "PBE0-D3(BJ)": 4.09}}, "products": {"distances_Å": {"M–X": 2.61, "M–Y": 1.98, "Y–H": 2.74, "X–H": 1.02}, "Bader_charges": {"M": 2.06, "X": -1.92, "Y": -0.59, "H": 0.42}, "Y's_neighbours_Å": "B 1.98", "gap_at_Γ_eV": {"r²SCAN+rVV10": 2.4, "PBE0-D3(BJ)": 4.02}}, "atoms_about_M_at_the_top_Å": "B(M) 0.00 0.00 0.00; N 1.21 -0.45 0.65; N(X) -1.32 -0.33 0.59; N 0.01 0.39 -1.43; H(H) -0.87 0.50 1.76; B 1.72 -1.09 -0.58; B -0.27 -0.95 -2.02; B -1.13 -1.58 1.38; N 0.66 -1.90 -1.35; B 1.15 -0.98 2.04; B 0.97 1.31 -2.03; B -2.60 0.12 -0.17; N -0.05 -1.75 2.28; N 2.07 1.74 -1.15; Br(Y) 0.08 1.06 2.90; N -1.28 2.87 0.74; N -3.22 1.35 0.27; N -3.27 -0.52 -1.32; N -2.11 -2.63 1.25; N 2.16 -0.81 3.11; B -1.53 2.83 2.23; B -3.63 1.49 1.69; N -2.77 2.14 2.68; B 1.57 -0.74 4.46; N -0.74 3.61 3.17; B -0.98 1.28 5.42; N -0.22 2.53 5.46", "rates": {"25 °C": {"log10_prefactor_per_s": 13.1, "log10_rate_once_there_per_s": -26.1, "log10_rate_at_1_bar_per_s": -42.7, "its_range_over_the_methods": [-50.1, -39.7], "free_energy_of_reaction_eV": 2.32}, "400 °C": {"log10_prefactor_per_s": 12.6, "log10_rate_once_there_per_s": -4.8, "log10_rate_at_1_bar_per_s": -16.3, "its_range_over_the_methods": [-19.6, -15.0], "free_energy_of_reaction_eV": 2.94}, "900 °C": {"log10_prefactor_per_s": 12.4, "log10_rate_once_there_per_s": 2.4, "log10_rate_at_1_bar_per_s": -7.2, "its_range_over_the_methods": [-9.0, -6.4], "free_energy_of_reaction_eV": 3.74}}}}, {"cell": 3, "atoms_M_and_X": [37, 129], "chosen_for": "a low top", "outcome": "By DFT, the molecule splits at another bond first, so only these products are given, as DFT relaxed them from the potential's. M and X stay bonded in the products.", "over_the_free_gas_and_the_bare_film_eV": {"products": {"r²SCAN+rVV10": -0.96, "r²SCAN": -0.55, "rev-vdW-DF2": -0.93, "PBE0-D3(BJ)": -0.99}}, "r²SCAN+rVV10": {"zero-point_energies_to_add_eV": {"products": 0.18}, "bare_film": {"M's_neighbours_Å": "N 1.45, N 1.47, N 1.51", "X's_neighbours_Å": "B 1.45, B 1.49, B 1.50", "angles_at_X_from_M_degrees": [112, 115], "distances_Å": {"M–X": 1.45}, "Bader_charges": {"M": 2.26, "X": -2.27}, "gap_at_Γ_eV": {"r²SCAN+rVV10": 2.4, "PBE0-D3(BJ)": 4.03}}, "products": {"distances_Å": {"M–X": 1.69, "M–Y": 2.14, "Y–H": 2.37, "X–H": 1.02}, "Bader_charges": {"M": 2.11, "X": -1.96, "Y": -0.6, "H": 0.44}, "Y's_neighbours_Å": "B 2.14", "gap_at_Γ_eV": {"r²SCAN+rVV10": 2.38, "PBE0-D3(BJ)": 4.02}}, "atoms_about_M_in_the_products_Å": "B(M) 0.00 0.00 0.00; N 1.48 0.01 0.20; N -0.84 -0.28 1.26; N(X) -0.41 1.42 -0.82; H(H) -1.09 1.00 -1.45; Br(Y) -0.54 -1.30 -1.61; B 2.06 1.37 0.18; B -2.04 -1.08 1.00; B 0.75 1.70 -1.76; B 2.20 -1.14 0.64; B -0.55 0.41 2.47; B -1.35 2.44 -0.10; N 0.30 1.59 2.28; N 1.51 -2.44 0.79; N 1.98 2.10 -1.11; N -2.72 1.97 -0.44; N 0.56 1.59 -3.17; N -0.98 3.43 0.89; B -3.21 1.88 -1.79; N -2.50 2.69 -2.80; B -1.85 2.29 -4.01", "rates": {"25 °C": {"free_energy_of_reaction_eV": -0.32}, "400 °C": {"free_energy_of_reaction_eV": 0.29}, "900 °C": {"free_energy_of_reaction_eV": 1.07}}}}, {"cell": 3, "atoms_M_and_X": [65, 82], "chosen_for": "a low top", "outcome": "Once put beside the bond, the molecule falls apart with no barrier. It was let go from a structure that the potential had relaxed with the molecule held together, which is no minimum, and which r²SCAN+rVV10 at 400 eV puts about 0.5 eV under the free gas. M and X stay bonded in the products.", "over_the_free_gas_and_the_bare_film_eV": {"products": {"r²SCAN+rVV10": -1.22, "r²SCAN": -0.82, "rev-vdW-DF2": -1.19, "PBE0-D3(BJ)": -1.27}}, "r²SCAN+rVV10": {"zero-point_energies_to_add_eV": {"products": 0.15}, "bare_film": {"M's_neighbours_Å": "N 1.44, N 1.48, N 1.49", "X's_neighbours_Å": "B 1.44, B 1.51, B 1.52", "angles_at_X_from_M_degrees": [106, 112], "distances_Å": {"M–X": 1.44}, "Bader_charges": {"M": 2.26, "X": -2.25}, "gap_at_Γ_eV": {"r²SCAN+rVV10": 2.4, "PBE0-D3(BJ)": 4.03}}, "products": {"distances_Å": {"M–X": 1.71, "M–Y": 2.12, "Y–H": 2.6, "X–H": 1.03}, "Bader_charges": {"M": 2.1, "X": -1.94, "Y": -0.61, "H": 0.45}, "Y's_neighbours_Å": "B 2.12", "gap_at_Γ_eV": {"r²SCAN+rVV10": 2.39, "PBE0-D3(BJ)": 4.02}}, "atoms_about_M_in_the_products_Å": "B(M) 0.00 0.00 0.00; N 0.83 -0.33 -1.23; N 0.47 1.11 0.92; N(X) -1.56 0.37 -0.60; Br(Y) -0.46 -1.67 1.23; H(H) -2.17 -0.38 -0.25; B 0.04 -1.26 -2.09; B 1.48 1.93 0.25; B -1.82 1.75 0.06; B 0.70 1.16 2.35; B 2.05 0.28 -1.78; B -1.61 0.37 -2.20; N -0.96 -0.61 -2.96; N -1.58 2.78 -0.97; N -2.51 2.18 1.23; B -2.70 2.29 -1.85; N -2.38 1.36 -2.91", "rates": {"25 °C": {"free_energy_of_reaction_eV": -0.62}, "400 °C": {"free_energy_of_reaction_eV": -0.03}, "900 °C": {"free_energy_of_reaction_eV": 0.73}}}}], "run_times": ["r²SCAN+rVV10 relaxation of the film alone, in VASP, 3 runs (132 atoms): 158 to 298 s each on 16 vCPUs (AMD EPYC, Intel Xeon).", "a search for the reaction's paths with the learned potential PET-MAD and D3(BJ), 3 runs (134 atoms): 11,980 to 17,378 s each on 8 vCPUs (AMD EPYC, Intel Xeon).", "r²SCAN+rVV10 search for the saddle and its two sides, in VASP, with the learned potential PET-MAD choosing the steps, 6 runs (134 atoms): 2,255 to 15,096 s each on 16 vCPUs (AMD EPYC, Intel Xeon).", "r²SCAN+rVV10 relaxation of the products, in VASP, with the learned potential PET-MAD choosing the steps, 7 runs (134 atoms): 155 to 778 s each on 16 vCPUs (AMD EPYC, Intel Xeon).", "single points in r²SCAN+rVV10, then rev-vdW-DF2, then r²SCAN, then PBE0-D3(BJ), in VASP, 14 runs (2 to 134 atoms): 338 to 1,823 s each on 16 vCPUs (AMD EPYC, Intel Xeon).", "r²SCAN+rVV10 vibrations of the reacting atoms, by finite differences, in VASP, 16 runs (132 to 134 atoms): 414 to 1,567 s each on 16 vCPUs (AMD EPYC, Intel Xeon).", "r²SCAN+rVV10 single points with no spin, opposed spins and as a triplet, in VASP, 8 runs (134 atoms): 405 to 874 s each on 16 vCPUs (AMD EPYC, Intel Xeon).", "r²SCAN+rVV10 relaxation of the film once the gas is taken out, in VASP, with the learned potential PET-MAD choosing the steps, 7 runs (132 atoms): 193 to 431 s each on 16 vCPUs (AMD EPYC, Intel Xeon).", "r²SCAN+rVV10 relaxation and vibrations of the free gas, in VASP (2 atoms): 370 s on 16 vCPUs (AMD EPYC)."]}